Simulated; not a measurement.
{"formula": "C2H8ClN5O", "space_group": "P-1", "property": "effective masses", "method": {"name": "r²SCAN+rVV10 without spin–orbit coupling or phonons, as the bare bands' conductivity masses, averaged over each edge's carriers at 300 K", "program": "The DFT code and BoltzTraP2 26.3.1"}, "notes": ["A carrier's mass is the harmonic mean over directions.", "The distance to the next band is the least at one k-point, among the states within 0.1 eV of the edge.", "Values are capped at 50 mₑ. A heavier mass is only rough, and the interpolation's noise can make it far too light.", "Coordinates of k are in the reciprocal axes of the conventional cell.", "The remaining notes are on the crystal's structure and ground state.", "In a crystal of molecules, the gap in r²SCAN+rVV10 was typically 35 to 45% narrower than by G₀W₀ in our tests."], "structure": {"cell": {"a": 6.109, "b": 6.054, "c": 8.733, "alpha": 82.52, "beta": 78.98, "gamma": 82.27}, "sites": [["C", "2i", 0.1267, 0.2143, 0.2111], ["C", "2i", 0.4224, 0.2471, 0.0249], ["H", "2i", 0.0257, 0.1964, 0.3272], ["H", "2i", 0.0432, 0.269, 0.6407], ["H", "2i", 0.2205, 0.2691, 0.8451], ["H", "2i", 0.247, 0.4034, 0.5989], ["H", "2i", 0.2433, 0.7545, 0.982], ["H", "2i", 0.332, 0.7264, 0.167], ["H", "2i", 0.4575, 0.3286, 0.3579], ["H", "2i", 0.5177, 0.0529, 0.3451], ["O", "2i", 0.1937, 0.2712, 0.6641], ["N", "2i", 0.0519, 0.2356, 0.0799], ["N", "2i", 0.2374, 0.2561, 0.9637], ["N", "2i", 0.3554, 0.2201, 0.1831], ["N", "2i", 0.3685, 0.74, 0.047], ["N", "2i", 0.5092, 0.208, 0.2834], ["Cl", "2i", 0.2751, 0.7056, 0.419]], "relaxed_in": "r²SCAN+rVV10", "starting_structure": "a measured one from the Crystallography Open Database"}, "values": {"electron_mass_mₑ": 9.2, "electron_masses_by_direction_mₑ": {"at 6° from b": 4.7, "at 22° from [101]": 12, "at 4° from [10−1]": 36}, "electron_density_of_states_mass_mₑ": 12, "effective_density_of_conduction_states_at_300_K_per_cm3": 1.1e+21, "conduction_bottom_at": "zone-boundary point k = (0, 0.5, 0.5)", "distance_to_the_next_conduction_band_eV": 0.0, "hole_mass_mₑ": 5.5, "hole_masses_by_direction_mₑ": {"along b": 2.0, "at 6° from a": 30, "normal to the ab plane": "over 50"}, "hole_density_of_states_mass_mₑ": 10, "effective_density_of_valence_states_at_300_K_per_cm3": 8e+20, "valence_top_at": "near k = (0.27, 0.05, −0.08)", "distance_to_the_next_valence_band_eV": 0.38}, "ground_state": {"method": "r²SCAN+rVV10", "program": "dft", "energy_above_hull_meV_per_atom": 189, "magnetic_order": "none"}, "notes_on_the_results": {"notes": ["Holes, whose edge lies at a point near k = (0.27, 0.05, −0.08): 1.97 mₑ along b, 30.4 at 6° from a and 120 normal to the ab plane, with a harmonic mean of 5.47. Their density-of-states mass, with all bands and valleys, is 10.1 mₑ. At the edge's own wavevector, the next band lies 0.63 eV lower. Among the states within 0.1 eV of the edge, that vertical distance falls to about 0.38 eV.", "The remaining notes are on the crystal's structure and ground state.", "Its volume ends 5% smaller than in the measured structure from which it began. The calculation leaves out thermal and zero-point expansion."], "on_the_method": {"known_error": "We have no test on crystals of molecules or on bands as narrow as its electrons' and holes', whose masses depend strongly on the functional, and whose real carriers often hop as small polarons."}}, "run_times": {"this_property": ["r²SCAN+rVV10 single point with band energies, 6 runs (34 atoms, 32 k-points): from 5 s (bands at 1 k-point) to 26 s (bands at 296 k-points) on 16 vCPUs (AMD EPYC), summing to 87 s.", "BoltzTraP2, band interpolation and Boltzmann transport (34 atoms, 4 bands, 411 irreducible k-points): 8 s on 4 vCPUs (AMD EPYC).", "Together these used 24 vCPU-minutes."]}}